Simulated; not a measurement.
{"formula": "Mg6AuIn", "space_group": "P4/mmm", "property": "orbital make-up of the electronic states", "method": {"name": "r²SCAN, with Löwdin's projections of the states", "program": "our DFT code", "known_error": "In our tests on 61 crystals, our DFT code and VASP agreed within 0.05 eV on a centre and 1 point on a share nine times in ten, but another choice of orbitals often changes a share by 10 to 60% of itself, and typically moves a centre by 0.1 eV, or by 0.3 for an early metal's d and 0.7 for a metal's p."}, "notes": ["Our DFT code projects the states on free atoms' orbitals, made orthogonal by Löwdin's method, and our own script averages over energy, so counts and shares are approximate.", "A shell's centre is the mean energy of the middle 80% of its filled states, over all its element's atoms, and its marks are the means around their 10% and 90% points. Its count includes its share of the bonds, so a formally empty shell has one too.", "Energies are from the Fermi level, and states are counted down to −12 eV, or −17 for In 5s and In 5p. A shell may have gaps between its marks, so its centre is a mean and needn't be a level. Weight in a distant band can pull a mark far out, and the centre too.", "Densities of states are of both spins, and are converged to about 5%, except beside narrow peaks and in dips. Those at the Fermi level are averaged over about 0.1 eV, so beside a steep edge they take in its tail.", "These states are calculated without spin–orbit coupling, which would split Au 5d and In 5p."], "caution": "Some of these results are doubtful; see the notes after them.", "structure": {"cell": {"a": 4.396, "c": 8.477}, "sites": [["Mg", "1a", 0, 0, 0], ["Mg", "1b", 0, 0, 0.5], ["Mg", "4i", 0, 0.5, 0.2344], ["Au", "1c", 0.5, 0.5, 0], ["In", "1d", 0.5, 0.5, 0.5]], "relaxed_in": "r²SCAN", "starting_structure": "a calculated one from the Alexandria database"}, "values": {"filled_shells": {"Au 5d": {"electrons_per_atom": 9.8, "centre_eV": -5.1, "lower_mark_eV": -5.5, "upper_mark_eV": -4.3}, "In 5s": {"electrons_per_atom": 1.7, "centre_eV": -5.66, "lower_mark_eV": -7.9, "upper_mark_eV": -2.0}, "In 5p": {"electrons_per_atom": 3.7, "centre_eV": -2.54, "lower_mark_eV": -5.4, "upper_mark_eV": -0.5}}, "states_at_the_fermi_level_per_eV_per_atom": 0.33, "mean_states_per_eV_per_atom_in_ranges_from_the_fermi_level": {"−1.5 to 0 eV": 0.33, "−0.3 to 0 eV": 0.31, "0 to 0.3 eV": 0.37, "0 to 1.5 eV": 0.38}, "shares_at_the_fermi_level_percent": {"In 5p": 20, "In 5s": 2, "Au 5d": 2, "the rest": 76}, "states_at_the_fermi_level_per_eV_per_atom_of_its_element": {"Au 5d": 0.054, "In 5s": 0.054, "In 5p": 0.53}}, "ground_state": {"method": "r²SCAN", "program": "our DFT code", "energy_above_hull_meV_per_atom": 56, "magnetic_order": "none"}, "notes_on_the_results": {"notes": ["Within 1.5 eV of the Fermi level the density of states, per eV and atom and averaged over about 0.1 eV, is highest (0.41) at +1.40 eV. Within 1.5 eV of the Fermi level it is lowest (0.30) at −0.25 eV.", "The rest of the states lies in shells that aren't named, such as most elements' outer s, or in no orbital, as between the atoms. At the Fermi level it is so large that the named shells are a poor description. Most metals' empty p shells aren't projected on, so their neighbours' counts and shares take in part of that weight."]}, "run_times": {"this_property": ["Our DFT code, r²SCAN single point with density of states (8 atoms, 320 k-points, 1,800-point k-mesh for the density of states): 16 s on 16 vCPUs (Intel Xeon)."]}}